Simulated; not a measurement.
{"formula": "HoAu", "space_group": "Pm-3m", "property": "Mössbauer parameters", "of": {"nucleus": "197Au"}, "method": {"name": "r²SCAN", "program": "our DFT code", "known_error": "In our tests on ten salts, and no alloy, its splittings missed the measured ones by 0.4 mm/s on average, and by as much where they were small."}, "notes": ["The parameters are for atoms at rest. They are calculated with harder PAW data than usual. Velocities are for the γ ray of 77.3 keV.", "The line was fitted to shifts from −1.47 to +2.45 mm/s, so one outside that range may be further off.", "The values leave out spin–orbit coupling.", "The remaining notes are on the crystal's structure and ground state.", "A real form can lie above another if it is made at high pressure or temperature. DFT can also misrank two forms, as r²SCAN puts rutile above anatase, and hcp Co above bcc.", "Ho is calculated as trivalent, with its 4f electrons held in the core, so their moment and levels are left out. Its PAW file is pslibrary's, regenerated with an added f projector that was set by agreement with VASP.", "The ground state's values with spin–orbit coupling are our DFT code's without it, plus the changes that VASP finds in r²SCAN, since our DFT code can't add it with our PAW files that hold 4f electrons in the core."], "structure": {"cell": {"a": 3.553}, "sites": [["Ho", "1a", 0, 0, 0], ["Au", "1b", 0.5, 0.5, 0.5]], "relaxed_in": "r²SCAN", "starting_structure": "a measured one from the Crystallography Open Database"}, "values": {"sites": {"Au": {"isomer_shift_mm_per_s": null, "quadrupole_splitting_mm_per_s": 0}}}, "ground_state": {"method": "r²SCAN", "program": "our DFT code", "energy_above_hull_meV_per_atom": 36, "magnetic_order_without_4f_moments": "none"}, "notes_on_the_results": {"notes": ["At Au the isomer shift comes out as +6.16 mm/s.", "By Löwdin's projections, Au's d orbitals hold 9.58 electrons. These counts move charge from anions to cations, so they compare only between sites with like neighbours, and to about 0.03 electron.", "The isomer shift is against a source in Pt, from the density at the nucleus by a straight line that is fitted to the measured shifts of 12 sites. It misses those by nearly a fifth of their range, so the shift isn't given as a value. Any hyperfine field from the 4f moments of Ho is left out.", "The remaining notes are on the crystal's structure and ground state.", "The crystal lies 36 meV per atom above another structure of this formula, one from the Materials Project in space group Cmcm."]}, "run_times": {"this_property": ["Our DFT code, r²SCAN single point with electric field gradients, 2 runs (2 atoms, 800 eV cutoff): 14 s (8,192 k-points) and 30 s (21,296 k-points) on 4 vCPUs (AMD EPYC).", "Our DFT code, r²SCAN single point (2 atoms, 4,394 k-points): 6 s on 4 vCPUs (AMD EPYC).", "Together these used 3.3 vCPU-minutes."]}}